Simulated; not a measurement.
{"formula": "GdIrBN", "space_group": "P4/nmm", "property": "electric field gradients and quadrupole couplings", "method": {"name": "r²SCAN", "program": "dft", "known_error": "These runs use the DFT code's usual PAW data, as the ground state did."}, "notes": ["The gradients are for atoms at rest. Vzz is the tensor's principal value of largest size. A coupling is the size of eQVzz/h, for the isotope's tabulated quadrupole moment Q (Stone, IAEA, INDC(NDS)-0833, 2021).", "Spin–orbit coupling is left out, which can move the gradients at and beside Gd and Ir. In our tests it moved some heavy elements' by next to nothing, and Bi's in Bi₂Se₃ by over half.", "The gradient at Gd is less sure than the known error says: in our tests on three metals, Gd's was 0.4 to 1.6 times the measured one.", "The gradients are those of the magnetic state, whose order, uneven filling of the orbitals or slight distortion can give a site a gradient or an asymmetry that the structure's symmetry forbids. Where it makes a site's atoms differ, the largest is given. An NQR line leaves out the hyperfine field of that order, which would split it.", "The remaining notes are on the crystal's structure and ground state.", "r²SCAN can choose the wrong magnetic order in a metal."], "caution": "Some of these results are doubtful; see the notes after them.", "values": {"sites": {"Gd": {"Vzz_1e21_V_per_m2": -22.8, "asymmetry": 0.0, "isotope": "155Gd", "quadrupole_coupling_size_MHz": 700, "highest_NQR_line_MHz": 350}, "Ir": {"Vzz_1e21_V_per_m2": 44.6, "asymmetry": 0.0, "Vzz_axis": "along c", "isotope": "191Ir", "quadrupole_coupling_size_MHz": 881, "highest_NQR_line_MHz": 440}, "B": {"Vzz_1e21_V_per_m2": -0.97, "asymmetry": 0.0, "isotope": "11B", "quadrupole_coupling_size_MHz": 0.953, "highest_NQR_line_MHz": 0.476}, "N": {"Vzz_1e21_V_per_m2": -0.93, "asymmetry": 0.0, "isotope": "14N", "quadrupole_coupling_size_MHz": 0.461, "highest_NQR_line_MHz": 0.346}}}, "structure": {"origin_choice": 2, "cell": {"a": 3.75, "c": 7.486}, "sites": [["Gd", "2c", 0.25, 0.25, 0.3365], ["Ir", "2a", 0.75, 0.25, 0], ["B", "2c", 0.25, 0.25, 0.8464], ["N", "2c", 0.25, 0.25, 0.6461]], "relaxed_in": "r²SCAN", "starting_structure": "a calculated one from the Open Quantum Materials Database"}, "ground_state": {"method": "r²SCAN", "program": "dft", "energy_above_hull_meV_per_atom": 0, "magnetic_order": "antiferromagnetic", "kind_of_order_is_decided_in_this_method": false}, "notes_on_the_results": {"notes": ["By Löwdin's projections in the DFT code, Ir's d orbitals hold 7.89 electrons, and dxy + dx²−y² − (dxz + dyz)/2 − dz² is −0.19, with z along the axis of Vzz. These counts move charge from anions to cations, so they compare only between sites with like neighbours, and to about 0.03 electron. A positive imbalance makes Vzz more positive, but uneven p orbitals, which aren't counted, often outweigh it.", "The gradient at Ir is less sure than the known error says.", "At Gd, B and N, a coarser mesh of k-points may change the gradient by up to a quarter, or by 0.04 × 10²¹ V/m² where it is small.", "The remaining notes are on the crystal's structure and ground state.", "The magnetic order is undecided, since the lowest states are too close to rank with confidence."]}, "run_times": {"this_property": ["r²SCAN single point with electric field gradients (16 atoms, 864 k-points, spin-polarised): 2.7 min on 4 vCPUs (Intel Xeon).", "r²SCAN single point with electric field gradients on a coarser k-mesh as a check (16 atoms, 484 k-points, spin-polarised): 3.1 min on 4 vCPUs (Intel Xeon).", "r²SCAN single point (16 atoms, 484 k-points, spin-polarised): 39 s on 16 vCPUs (Intel Xeon).", "Together these used 34 vCPU-minutes."]}}